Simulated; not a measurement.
{"formula": "Pd6CuSb", "space_group": "P4/mmm", "property": "electric field gradients and quadrupole couplings", "method": {"name": "r²SCAN", "program": "our DFT code", "known_error": "In our tests on 74 crystals, 83 quadrupole couplings of various elements lay typically 10% from the measured ones, and within 25% four times in five, though small ones can be far off."}, "notes": ["The gradients are for atoms at rest. Vzz is the tensor's principal value of largest size. A coupling is the size of eQVzz/h, for the isotope's tabulated quadrupole moment Q (Stone, IAEA, INDC(NDS)-0833, 2021). A site's number counts its element's sites in the structure's order.", "Spin–orbit coupling is left out, which can move the gradients at and beside Sb. In our tests it moved some heavy elements' by next to nothing, and Bi's in Bi₂Se₃ by over half."], "caution": "Some of these results are doubtful; see the notes after them.", "values": {"sites": {"Pd1": {"Vzz_1e21_V_per_m2": 1.41, "asymmetry": 0.0, "isotope": "105Pd", "quadrupole_coupling_size_MHz": 22.5, "highest_NQR_line_MHz": 6.75}, "Pd2": {"Vzz_1e21_V_per_m2": -6.14, "asymmetry": 0.0, "isotope": "105Pd", "quadrupole_coupling_size_MHz": 98.0, "highest_NQR_line_MHz": 29.4}, "Pd3": {"Vzz_1e21_V_per_m2": -4.51, "asymmetry": 0.56, "isotope": "105Pd", "quadrupole_coupling_size_MHz": 72.0, "highest_NQR_line_MHz": 20.5}, "Cu": {"Vzz_1e21_V_per_m2": 1.02, "asymmetry": 0.0, "Vzz_axis": "along c", "isotope": "63Cu", "quadrupole_coupling_size_MHz": 5.41, "highest_NQR_line_MHz": 2.71}, "Sb": {"Vzz_1e21_V_per_m2": -2.2, "asymmetry": 0.0, "isotope": "121Sb", "quadrupole_coupling_size_MHz": 28.9, "highest_NQR_line_MHz": 8.67}}}, "structure": {"cell": {"a": 4.022, "c": 7.507}, "sites": [["Pd", "1a", 0, 0, 0], ["Pd", "1b", 0, 0, 0.5], ["Pd", "4i", 0, 0.5, 0.2416], ["Cu", "1c", 0.5, 0.5, 0], ["Sb", "1d", 0.5, 0.5, 0.5]], "relaxed_in": "r²SCAN", "starting_structure": "a calculated one from the Alexandria database"}, "ground_state": {"method": "r²SCAN", "program": "our DFT code", "energy_above_hull_meV_per_atom": 50, "magnetic_order": "none"}, "notes_on_the_results": {"notes": ["By Löwdin's projections, Cu's d orbitals hold 9.76 electrons, and dxy + dx²−y² − (dxz + dyz)/2 − dz² is 0.00, with z along the axis of Vzz. These counts move charge from anions to cations, so they compare only between sites with like neighbours, and to about 0.03 electron. A positive imbalance makes Vzz more positive, but uneven p orbitals, which aren't counted, often outweigh it.", "The gradient at Pd1, Pd2 and Pd3 is what is left of large parts that cancel. In our repeats of gradients over 0.3 × 10²¹ V/m² that passed our other checks, our DFT code's and VASP's sizes differed by over a quarter at 3 of 36 sites of Pd and 12 of 55 of Pt.", "At Pd1, Pd2, Pd3 and Sb, a coarser mesh of k-points may change the gradient by up to a quarter, or by 0.04 × 10²¹ V/m² where it is small.", "The remaining notes are on the crystal's structure and ground state.", "Another structure of this formula, one from Alexandria in space group C2/m, lies 32 meV per atom below the crystal."]}, "run_times": {"this_property": ["Our DFT code, r²SCAN single point with electric field gradients (8 atoms, 3,150 k-points): 10 s on 16 vCPUs (AMD EPYC).", "Our DFT code, r²SCAN single point with electric field gradients (8 atoms, 1,452 k-points): 51 s on 4 vCPUs (Intel Xeon).", "Our DFT code, r²SCAN single point (8 atoms, 720 k-points): 23 s on 4 vCPUs (AMD EPYC).", "Together these used 7.6 vCPU-minutes."]}}